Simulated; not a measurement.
{"title": "On fluorinated α-Al₂O₃(0001), with 10.2 F per nm², one Al atom takes 3 CF₃COO in exchange for the surface's halide", "sort": "ligand exchange", "process": "A model of a step in thermal atomic layer etching. Materials and reagents are varied systematically, so this pair needn't be a known or workable etch.", "surface": "fluorinated α-Al₂O₃(0001), with 10.2 F per nm². The reacting atom is one of the top Al atoms, chosen for its bonds to F. As prepared it has 2 O and 2 F as neighbours, of which 1 F is terminal. But the starting surface here is a rebuilt form that a search found, 0.97 eV below the prepared one in r²SCAN+rVV10, in which the Al atom has moved 5.5 Å and has 3 F and 3 O as neighbours.", "notation": "Each energy is that of its equation's right side less the left, so it's negative where energy is released. What isn't in square brackets is a gas.", "series": [{"series": "On fluorides and fluorinated surfaces, a metal atom takes 3 CF₃COO in exchange for the surface's halide", "what_changes": "the surface", "here": "fluorinated α-Al₂O₃(0001), with 10.2 F per nm²"}, {"series": "On fluorinated α-Al₂O₃(0001), with 10.2 F per nm², one Al atom takes 3 of an anionic ligand in exchange for the surface's halide", "what_changes": "the ligand", "here": "CF₃COO"}, {"series": "On fluorinated α-Al₂O₃(0001), with 10.2 F per nm², one Al atom takes one CF₃COO after another", "what_changes": "their number", "here": 3}, {"series": "On fluorides and fluorinated surfaces, a metal atom takes as many CF₃COO as its valence", "what_changes": "the surface", "here": "fluorinated α-Al₂O₃(0001), with 10.2 F per nm²"}], "method": {"slab": "The slab was cut from the bulk crystal, with 4 Al–O₃–Al layers, of which the lowest is held. Some of the top layer's O were each exchanged for two F, at places that were sought with the learned potential PET-MAD and ranked in r²SCAN+rVV10. Its back has the same ending, which is held too. For this record DFT relaxed all but the 42 held atoms of the slab's 154 (Al₅₆O₇₀F₂₈), in a periodic cell of 12.58 by 12.58 Å at 120° (1.37 nm²) that is 30 Å high.", "dft": "Plane-wave PAW DFT in our DFT code, with a cutoff of 570 eV (around which the plane waves fade out), the Γ point alone, Gaussian smearing of 0.02 eV and a dipole correction. Each gas is one molecule in a box, at the same cutoff. Structures were converged on r²SCAN+rVV10's own forces, to 0.03 eV/Å unless a doubt says otherwise, by our optimiser, in which a learned potential only chooses the next point. Each energy is then a single point with a search for lower electronic states, magnetic ones included. The values in HSE06-D3(BJ), rev-vdW-DF2, RPBE and ωB97M-V are such single points on r²SCAN+rVV10's structures, and not those methods' own minima or saddles. RPBE has no dispersion term, so can put a state that dispersion binds, as it does a large adsorbed molecule, far too high.", "search": "Each changed surface was searched with the potential PET-MAD-S 1.6, learned from r²SCAN without spin, with D3(BJ) added, in 432 to 672 relaxations from random starts, short hot dynamics, ligands placed anew and hops of anions. Only forms in which every ligand is whole and bonded to the reacting atom, and no other metal atom has moved by over 1.6 Å, were counted. Those counts include a deeper search, from new starts and with more moves of anions, for the starting surface, the surface with 2 CF₃COO on its Al atom and 2 F fewer, the surface with 3 CF₃COO on its Al atom and 3 F fewer and the surface without its Al atom and 3 F. The prepared surface stays the start unless DFT puts another form over 0.1 eV lower. A further search began from a form of the state before that DFT had relaxed. The vacancy was also searched without the limit on moves, which found nothing over 0.1 eV below the given form. More starts were then made from these states' forms and their relatives' (with other ligands, or more or fewer, on this slab or a like one), and most were first relaxed and ranked with a second learned potential. Such a start led DFT to the given form of [the starting surface] and [the surface without its Al atom and 3 F]. This record's counts and times leave out that ranking, and the starts that weren't kept. Molecules' shapes and spins were searched with the learned potential OrbMol-v2. DFT relaxed the lowest one or few of each, and its own lowest is given. A lower form may exist."}, "known_errors": ["This sort missed our check against the temperatures at which chlorosilanes and TiCl₄ begin to etch fluoride powders, which tests only an order. Over 17 cases, the energy of an atom's whole removal from one flat face in r²SCAN+rVV10 put 28 of 38 like pairs (74%) in the measured order, where the mark was 75% and chance gives 50%. Those cases rest on seven slabs, and no other ligand or sort of surface was tested.", "A search with twice the effort and another seed led DFT to a form of one of the changed surfaces over 0.1 eV lower in 11 of 46 repeated cases (by up to 1.33 eV). Those repeats were made without any deeper search. On halides, slabs with 1.5 to 2.1 times the atoms changed 12 cases' energies by 0.076 eV on average (2.1% of their mean size), and by at most 0.22. VASP, on the same structures and where it found the same total moments, changed 26 cases' energies by 0.035 eV on average (1.3% of their mean size), and by at most 0.18. A finer k-mesh changed 24 cases' energies by 0.007 eV on average (0.2% of their mean size), and by at most 0.08.", "With two or more ligands on the atom, one search alone can miss a far lower form. ", "Molecules and crystals passed our check of the changes between like cases, against measured or tabulated enthalpies, which include the vibrations that these energies lack. r²SCAN+rVV10's mean errors, with their shares of the enthalpies' mean size, were 0.17 eV (5%) for 19 sublimations of halides, 0.10 eV (9%) for 13 gaseous dimers and adducts, 0.31 eV (33%) for 9 gas reactions that each exchange two to four F for Cl (half of it from InF₃ alone) and 0.33 eV (35%) for 4 reactions that form gaseous acetylacetonates. In the first two groups its values mostly lie above the enthalpies. On r²SCAN+rVV10's structures the four shares were 4, 8, 50 and 52% in HSE06-D3(BJ); 11, 10, 39 and 46% in rev-vdW-DF2; 43, 42, 41 and 53% in RPBE; 4, 5, 35 and 24% in ωB97M-V.", "Energies are electronic ones, extrapolated to no smearing, with no zero-point, thermal or entropy terms and no spin–orbit coupling. They hold for this slab and coverage, and the slab's size wasn't varied for this case.", "These are differences between minima. No barrier was calculated, nor any decomposition of the ligands, and each gas is the one written molecule, though some would condense or form larger ones."], "values": [{"quantity": "energy to take up the last ligand from its acid", "definition": "[the surface with 2 CF₃COO on its Al atom and 2 F fewer] + CF₃COOH → [the surface with 3 CF₃COO on its Al atom and 3 F fewer] + HF", "eV": {"r²SCAN+rVV10": 0.12, "HSE06-D3(BJ)": 0.23, "rev-vdW-DF2": 0.26, "RPBE": 0.99, "ωB97M-V": 0.07}, "agreement": "The 4 methods with dispersion agree on the sign, and span 0.19 eV, or 158% of r²SCAN+rVV10's value. RPBE, without dispersion, has the same sign as r²SCAN+rVV10."}, {"quantity": "energy for the atom to leave with its ligands", "definition": "[the surface with 3 CF₃COO on its Al atom and 3 F fewer] → [the surface without its Al atom and 3 F] + Al(CF₃COO)₃", "eV": {"r²SCAN+rVV10": 5.31, "HSE06-D3(BJ)": 5.17, "rev-vdW-DF2": 4.64, "RPBE": 2.48, "ωB97M-V": 5.3}, "agreement": "The 4 methods with dispersion agree on the sign, and span 0.67 eV, or 13% of r²SCAN+rVV10's value. RPBE, without dispersion, has the same sign as r²SCAN+rVV10."}, {"quantity": "energy for the atom to leave as its plain halide", "definition": "[the starting surface] → [the surface without its Al atom and 3 F] + AlF₃", "eV": {"r²SCAN+rVV10": 4.46, "HSE06-D3(BJ)": 4.29, "rev-vdW-DF2": 3.89, "RPBE": 2.86, "ωB97M-V": 4.3}, "agreement": "The 4 methods with dispersion agree on the sign, and span 0.57 eV, or 13% of r²SCAN+rVV10's value. RPBE, without dispersion, has the same sign as r²SCAN+rVV10."}, {"quantity": "energy of the whole removal from this site", "definition": "[the starting surface] + 3 CF₃COOH → [the surface without its Al atom and 3 F] + Al(CF₃COO)₃ + 3 HF", "eV": {"r²SCAN+rVV10": 4.38, "HSE06-D3(BJ)": 4.25, "rev-vdW-DF2": 4.01, "RPBE": 3.34, "ωB97M-V": 4.26}, "agreement": "The 4 methods with dispersion agree on the sign, and span 0.37 eV, or 8% of r²SCAN+rVV10's value. RPBE, without dispersion, has the same sign as r²SCAN+rVV10."}], "notes": ["In the search for the surface with 3 CF₃COO on its Al atom and 3 F fewer, the learned potential met a form 0.16 eV below its own lowest, in which a ligand was no longer bonded to the reacting atom, and which DFT didn't calculate. That form was passed over, so the state may be metastable."], "states": {"about": "All of these are r²SCAN+rVV10's, unless a key names another method. An atom's number is its place in the cell, and a bonded neighbour is any atom within about 1.3 times the sum of the covalent radii. A slab's gap and edges are those of the whole thin slab at its k-points, surface states and underside included, so they aren't the material's own. Where a molecule has no bound empty level, its LUMO is a state of its box. The dipole is the whole cell's, and is positive where its positive end is on top. Numbers differ from state to state. Positions are those of the reacting atom, its ligands and their bonded neighbours, or of the atoms around a vacancy, with the vacuum along +z.", "each": [{"state": "the starting surface", "formula": "Al₅₆O₇₀F₂₈", "other_starts_relaxed_by_dft_lie_higher_by_eV": [0.2, 0.27, 0.4, 0.97], "bonded_neighbours_Å": {"Al144": "F136 1.73, F149 1.85, F150 1.91, O127 1.89, O125 1.92, O121 1.93"}, "bonds_that_tie_it_to_the_surface_Å": {"Al144": [1.73, 1.85, 1.89, 1.91, 1.92, 1.93]}, "bader_charges_e": {"Al144": 2.62}, "gap_eV": {"r²SCAN+rVV10": 5.84, "HSE06-D3(BJ)": 6.89}, "band_edges_from_the_vacuum_eV": {"r²SCAN+rVV10": {"highest_filled": -8.89, "lowest_empty": -3.05}, "HSE06-D3(BJ)": {"highest_filled": -9.8, "lowest_empty": -2.9}}, "dipole_e_Å": 0.89, "positions_Å": "O121 10.51 3.51 14.92; O125 9.64 1.13 14.73; O127 12.09 1.51 14.76; F136 9.49 2.67 16.96; Al144 10.77 1.96 16.04; F149 10.54 0.27 16.77; F150 12.40 2.51 16.88"}, {"state": "the surface with 2 CF₃COO on its Al atom and 2 F fewer", "formula": "Al₅₆C₄O₇₄F₃₂", "other_starts_relaxed_by_dft_lie_higher_by_eV": [0.11, 0.11, 0.29, 0.37, 1.33, 1.82], "bonded_neighbours_Å": {"Al144": "F136 1.76, O127 1.86, O121 1.88, O160 1.89, O153 1.90, O125 2.01"}, "bonds_that_tie_it_to_the_surface_Å": {"Al144": [1.76, 1.86, 1.88, 2.01]}, "ligands'_bonds_to_metal_atoms_Å": ["CF₃COO: O153–Al144 1.90, O159–Al145 1.77", "CF₃COO: O160–Al144 1.89, O166–Al143 1.81"], "rise_from_its_starting_place_Å": 0.07, "bader_charges_e": {"Al144": 2.61, "O153": -1.32, "O159": -1.37, "O160": -1.36, "O166": -1.34, "sum over the ligands": -1.73}, "gap_eV": {"r²SCAN+rVV10": 4.63, "HSE06-D3(BJ)": 6.0}, "dipole_e_Å": 1.17}, {"state": "the surface with 3 CF₃COO on its Al atom and 3 F fewer", "formula": "Al₅₆C₆O₇₆F₃₄", "other_starts_relaxed_by_dft_lie_higher_by_eV": [0.15, 0.15, 0.15, 0.15, 2.24, 2.3, 2.42, 2.45], "bonded_neighbours_Å": {"Al143": "F150 1.82, O159 1.90, O127 1.91, O172 1.95, O152 1.95, O121 1.96"}, "bonds_that_tie_it_to_the_surface_Å": {"Al143": [1.82, 1.91, 1.96]}, "ligands'_bonds_to_metal_atoms_Å": ["CF₃COO: O152–Al143 1.95, O158–Al142 1.82", "CF₃COO: O159–Al143 1.90, O165–Al140 1.79", "CF₃COO: O166–Al144 1.83, O172–Al143 1.95"], "rise_from_its_starting_place_Å": 0.41, "bader_charges_e": {"Al143": 2.62, "O152": -1.35, "O158": -1.34, "O159": -1.31, "O165": -1.36, "O166": -1.33, "O172": -1.33, "sum over the ligands": -2.61}, "gap_eV": {"r²SCAN+rVV10": 4.49, "HSE06-D3(BJ)": 5.84}, "band_edges_from_the_vacuum_eV": {"r²SCAN+rVV10": {"highest_filled": -8.41, "lowest_empty": -3.92}, "HSE06-D3(BJ)": {"highest_filled": -9.3, "lowest_empty": -3.46}}, "dipole_e_Å": 1.36, "positions_Å": "O121 10.62 3.50 14.99; O127 12.15 1.43 15.03; Al140 8.98 4.04 15.49; Al142 9.81 -0.54 15.27; Al143 11.46 2.50 16.45; Al144 13.86 1.38 15.79; F150 13.24 2.87 16.63; O152 9.65 2.06 17.03; C153 9.14 0.98 17.40; C154 7.96 1.06 18.40; F155 6.88 0.51 17.85; F156 7.69 2.32 18.72; F157 8.28 0.39 19.50; O158 9.46 -0.17 17.02; O159 11.23 3.96 17.64; C160 10.25 4.70 17.82; C161 10.25 5.64 19.05; F162 9.38 5.13 19.94; F163 11.44 5.71 19.61; F164 9.84 6.85 18.70; O165 9.20 4.75 17.12; O166 13.93 0.58 17.43; C167 12.89 0.60 18.13; C168 12.88 -0.24 19.42; F169 14.09 -0.64 19.75; F170 12.09 -1.30 19.23; F171 12.37 0.49 20.42; O172 11.82 1.20 17.85"}, {"state": "CF₃COOH", "formula": "C₂HO₂F₃", "bonded_neighbours_Å": {"H1": "O2 0.97"}, "bader_charges_e": {"H1": 0.61, "O8": -1.18}}, {"state": "HF", "formula": "HF", "bonded_neighbours_Å": {"H1": "F2 0.92"}, "bader_charges_e": {"H1": 0.72, "F2": -0.72}}, {"state": "the surface without its Al atom and 3 F", "formula": "Al₅₅O₇₀F₂₅", "other_starts_relaxed_by_dft_lie_higher_by_eV": [0.55, 0.56, 0.66, 0.76, 0.76, 0.93], "bonded_neighbours_Å": {"O125": "Al143 1.69, Al119 1.81, Al106 1.92", "O127": "Al144 1.74, Al113 1.78, Al106 1.87", "O121": "Al141 1.74, Al117 1.78, Al106 1.86", "Al141": "F147 1.64, F134 1.88, O133 1.74, O121 1.74", "Al143": "O125 1.69, O120 1.70, O129 1.71", "F148": "Al144 1.64", "Al119": "O133 1.77, O125 1.81, O88 1.90, O101 1.94, O98 2.00, F136 1.81", "F136": "Al119 1.81, Al110 1.83"}, "gap_eV": {"r²SCAN+rVV10": 5.66, "HSE06-D3(BJ)": 6.65}, "dipole_e_Å": 0.97, "positions_Å": "Al119 8.04 1.61 13.92; O121 10.47 3.60 14.77; O125 9.54 1.13 14.81; O127 12.18 1.55 14.78; F136 6.96 0.37 14.67; Al141 8.96 3.99 15.53; Al143 9.84 -0.53 15.00; F148 13.44 2.67 17.14"}, {"state": "Al(CF₃COO)₃", "formula": "AlC₆O₆F₉", "bonded_neighbours_Å": {"Al1": "O22 1.92, O8 1.92, O15 1.92, O9 1.93, O2 1.93, O16 1.93, C10 2.23, C3 2.23, C17 2.23"}, "bader_charges_e": {"Al1": 2.58, "O2": -1.29, "O8": -1.29, "O9": -1.29, "O15": -1.29, "O16": -1.29, "O22": -1.3}, "homo_lumo_gap_eV": {"r²SCAN+rVV10": 6.26, "HSE06-D3(BJ)": 7.69}, "positions_Å": "Al1 10.25 10.44 8.93; O2 10.76 9.58 7.29; C3 11.13 8.61 8.01; C4 11.71 7.33 7.39; F5 10.82 6.34 7.52; F6 11.98 7.50 6.10; F7 12.83 6.98 8.02; O8 11.00 8.70 9.26; O9 8.40 9.91 8.96; C10 8.40 10.28 10.17; C11 7.15 10.16 11.04; F12 7.32 9.14 11.90; F13 6.07 9.92 10.30; F14 6.96 11.28 11.74; O15 9.47 10.75 10.66; O16 10.02 12.22 8.24; C17 11.21 12.42 8.60; C18 11.90 13.78 8.37; F19 12.35 14.25 9.54; F20 11.07 14.66 7.84; F21 12.94 13.61 7.55; O22 11.85 11.48 9.15"}, {"state": "AlF₃", "formula": "AlF₃", "bonded_neighbours_Å": {"Al1": "F4 1.63, F3 1.63, F2 1.63"}, "bader_charges_e": {"Al1": 2.6, "F4": -0.87}}]}, "run_times": ["r²SCAN+rVV10 relaxation in our DFT code, with the learned potential PET-MAD choosing the steps, 45 runs (150 to 172 atoms): 53 to 1,650 s each on 16 vCPUs (AMD EPYC, AMD EPYC 9755, Intel Xeon, Intel Xeon 6975P-C).", "r²SCAN+rVV10 single point in our DFT code, with a search for lower electronic states, 43 runs (150 to 172 atoms): 54 to 271 s each on 16 vCPUs (AMD EPYC, AMD EPYC 9755, Intel Xeon, Intel Xeon 6975P-C).", "search for low forms with the learned potential PET-MAD and D3(BJ), 15 runs (150 to 172 atoms): 1,052 to 7,473 s each on 16 vCPUs (AMD EPYC, Intel Xeon).", "search for low forms with the learned potential PET-MAD and D3(BJ), 2 runs (154 atoms): 2,964 to 3,187 s each on 32 vCPUs (AMD EPYC, Intel Xeon).", "rev-vdW-DF2 single point in our DFT code, with a search for lower electronic states, 5 runs (150 to 172 atoms): 95 to 114 s each on 16 vCPUs (AMD EPYC 9755).", "RPBE single point in our DFT code, with a search for lower electronic states, 5 runs (150 to 172 atoms): 62 to 80 s each on 16 vCPUs (AMD EPYC 9755, Intel Xeon 6975P-C).", "HSE06-D3(BJ) single point in our DFT code, with a search for lower electronic states, 5 runs (150 to 172 atoms): 13 to 21 s each on one H100.", "ωB97M-V single point in our DFT code, with a search for lower electronic states, 5 runs (150 to 172 atoms): 32 to 42 s each on one H100.", "search for a molecule's low forms with the learned potential OrbMol-v2, 4 runs (2 to 22 atoms): 16 to 87 s each on 8 vCPUs (AMD EPYC).", "r²SCAN+rVV10 relaxation of a molecule in our DFT code, with the learned potential OrbMol-v2 choosing the steps, 4 runs (2 to 22 atoms): 12 to 95 s each on 16 vCPUs (AMD EPYC, Intel Xeon).", "r²SCAN+rVV10 single point of a molecule in our DFT code, with a search for lower electronic states, 3 runs (2 to 8 atoms): 29 to 38 s each on 8 vCPUs (AMD EPYC).", "rev-vdW-DF2 single point of a molecule in our DFT code, with a search for lower electronic states, 3 runs (2 to 8 atoms): 18 to 27 s each on 8 vCPUs (AMD EPYC).", "RPBE single point of a molecule in our DFT code, with a search for lower electronic states, 3 runs (2 to 8 atoms): 9 to 14 s each on 8 vCPUs (AMD EPYC).", "HSE06-D3(BJ) single point of a molecule in our DFT code, with a search for lower electronic states (8 atoms): 15 s on one H200.", "ωB97M-V single point of a molecule in our DFT code, with a search for lower electronic states (8 atoms): 19 s on one H200.", "HSE06-D3(BJ) single point of a molecule in our DFT code, with a search for lower electronic states, 2 runs (2 to 4 atoms): 19 to 20 s each on 8 vCPUs (AMD EPYC).", "ωB97M-V single point of a molecule in our DFT code, with a search for lower electronic states, 2 runs (2 to 4 atoms): 63 to 66 s each on 8 vCPUs (AMD EPYC).", "r²SCAN+rVV10 single point of a molecule in our DFT code, with a search for lower electronic states (22 atoms): 94 s on 16 vCPUs (Intel Xeon).", "rev-vdW-DF2 single point of a molecule in our DFT code, with a search for lower electronic states (22 atoms): 60 s on 16 vCPUs (Intel Xeon).", "RPBE single point of a molecule in our DFT code, with a search for lower electronic states (22 atoms): 61 s on 16 vCPUs (Intel Xeon).", "HSE06-D3(BJ) single point of a molecule in our DFT code, with a search for lower electronic states (22 atoms): 103 s on 16 vCPUs (AMD EPYC).", "ωB97M-V single point of a molecule in our DFT code, with a search for lower electronic states (22 atoms): 303 s on 16 vCPUs (Intel Xeon)."]}